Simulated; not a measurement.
{"formula": "Ca4Mn4O11", "space_group": "P2_1", "property": "relaxed structure and formation energy", "method": {"name": "r²SCAN+U (U = 1.7 eV on Mn)", "program": "dft", "known_error": "On oxides and halides with a U in our tests, it missed measured formation enthalpies by 0.03 eV per atom and volumes by 1% on average. Its competing phases and elements may have used any of our builds. Put on one zero, their energies agreed within 0.13 meV per atom in nine of ten, but about one magnetic run in fifty ended in another state."}, "notes": ["The hull is built from a list of measured and predicted phases of these elements, in the same method. Most of those were relaxed by a learned potential and then loosely by DFT, which in a few left the potential's cell as it was.", "The energies of the metals with a U, and of O₂, F₂ and Cl₂, each have a shift that is fitted to measured formation enthalpies.", "A label such as Ca1 counts that element's sites, in the structure's order.", "The formation energy is relative to fcc Ca, Mn's fitted energy and O₂'s fitted energy.", "In our tests on oxides, the gap in r²SCAN with a U missed measured ones by 0.5 eV on average, and was about as often too wide as too narrow.", "r²SCAN+U can choose the wrong magnetic order, or give one to a crystal that really has none."], "caution": "Some of these results are doubtful; see the notes after them.", "values": {"formation_energy_eV_per_atom": -2.555, "energy_above_hull_meV_per_atom": 52, "band_gap_eV": 1.37, "gap_is_direct": false, "least_direct_gap_eV": 1.42, "density_g_per_cm3": 4.36, "volume_Å3_per_atom": 11.15, "magnetic_order": "antiferromagnetic", "kind_of_order_is_decided_in_this_method": true, "net_moment_μB_per_formula_unit": 0.0, "dimensions_of_bonding": 3, "is_polar": true, "nearest_neighbours_Å": {"Mn–O": 1.85, "Ca–O": 2.3}, "neighbours": {"Ca1": "8 O at 2.33 to 2.67 Å [2 more O at 3.03 to 3.06 Å]", "Ca2": "10 O (7 at 2.32 to 2.55 and 3 at 3.00 to 3.10 Å) and 2 Mn at 3.03 and 3.10 Å [1 more O at 3.24 Å]", "Ca3": "11 O at 2.33 to 3.17 Å and 4 Mn at 3.01 to 3.21 Å", "Ca4": "10 O at 2.30 to 3.03 Å [1 more O at 3.13 Å]", "Mn1 and Mn2": "6 O at 1.85 to 1.99 Å [MnO₆ octahedron, angles 86 to 94°]", "Mn3 and Mn4": "5 O at 1.88 to 1.99 Å [MnO₅ square pyramid]", "O1": "2 Mn at 1.89 and 1.90 Å (154° apart) and 2 Ca at 2.34 and 2.41 Å", "O2, O10 and O11": "2 Mn at 1.88 to 1.92 Å (153 to 161° apart) and 4 Ca (2 at 2.33 to 2.45 and 2 at 2.95 to 3.04 Å)", "O3, O4, O6, O7, O8 and O9": "2 Mn at 1.85 to 1.99 Å (152 to 156° apart) and 3 Ca at 2.30 to 2.74 Å", "O5": "2 Mn at 1.94 and 1.95 Å (163° apart) and 4 Ca (3 at 2.32 to 2.55 and 1 at 3.17 Å)"}, "shortest_distances_of_other_pairs_Å": {"Ca–Ca": 3.57, "Mn–Mn": 3.66}, "lowest_mixture_of_other_formulas": [{"formula": "Ca2MnO4", "space_group": "I4_1/acd", "share_of_atoms": 0.461, "formation_energy_eV_per_atom": -2.784, "structure_is_from": "the Materials Project"}, {"formula": "CaMn2O4", "space_group": "Pbcm", "share_of_atoms": 0.368, "formation_energy_eV_per_atom": -2.469}, {"formula": "Ca2Mn3O8", "space_group": "C2/m", "share_of_atoms": 0.171, "formation_energy_eV_per_atom": -2.432, "structure_is_from": "the Materials Project"}], "energy_above_that_mixture_meV_per_atom": 52}, "structure": {"cell": {"a": 7.435, "b": 5.37, "c": 10.609, "beta": 90.21}, "sites": [["Ca", "2a", 0.0009, 0, 0.382], ["Ca", "2a", 0.0131, 0.4794, 0.115], ["Ca", "2a", 0.4886, 0.391, 0.1223], ["Ca", "2a", 0.4903, 0.9349, 0.3827], ["Mn", "2a", 0.2464, 0.9421, 0.1272], ["Mn", "2a", 0.2467, 0.4564, 0.3695], ["Mn", "2a", 0.2493, 0.4577, 0.8751], ["Mn", "2a", 0.2494, 0.9471, 0.6211], ["O", "2a", 0.0039, 0.938, 0.6654], ["O", "2a", 0.0048, 0.4226, 0.8338], ["O", "2a", 0.2112, 0.7449, 0.9867], ["O", "2a", 0.2144, 0.7333, 0.4702], ["O", "2a", 0.2179, 0.2235, 0.0136], ["O", "2a", 0.2187, 0.2476, 0.5235], ["O", "2a", 0.2832, 0.1606, 0.2687], ["O", "2a", 0.2832, 0.6497, 0.2244], ["O", "2a", 0.293, 0.6714, 0.7342], ["O", "2a", 0.4996, 0.9857, 0.6017], ["O", "2a", 0.5004, 0.4376, 0.9029]], "relaxed_in": "r²SCAN+U (U = 1.7 eV on Mn)", "before_relaxation": {"source": "a calculated one from the Materials Project", "space_group": "P2_1", "cell": {"a": 7.549, "b": 5.479, "c": 10.865, "beta": 90.14}, "sites": [["Ca", "2a", 0.0007, 0, 0.3831], ["Ca", "2a", 0.0108, 0.4696, 0.1148], ["Ca", "2a", 0.4822, 0.3889, 0.1214], ["Ca", "2a", 0.4844, 0.9376, 0.3804], ["Mn", "2a", 0.244, 0.9404, 0.1279], ["Mn", "2a", 0.2459, 0.4571, 0.3711], ["Mn", "2a", 0.2487, 0.4603, 0.8767], ["Mn", "2a", 0.2492, 0.945, 0.6194], ["O", "2a", 0.0058, 0.9354, 0.6713], ["O", "2a", 0.008, 0.4118, 0.8264], ["O", "2a", 0.2018, 0.7277, 0.9929], ["O", "2a", 0.207, 0.7313, 0.474], ["O", "2a", 0.2118, 0.2111, 0.0086], ["O", "2a", 0.2116, 0.2438, 0.5209], ["O", "2a", 0.2853, 0.1684, 0.2648], ["O", "2a", 0.2977, 0.6609, 0.2311], ["O", "2a", 0.3011, 0.6789, 0.7379], ["O", "2a", 0.4982, 0.9917, 0.5936], ["O", "2a", 0.4993, 0.4399, 0.9089]]}}, "notes_on_the_results": {"notes": ["DFT reaches this structure both by itself and after a learned potential has taken the relaxation's first steps. No distortion of lower symmetry was looked for, except any that an order of spins or orbitals brings, so the crystal may be unstable against one.", "Through its 8 to 11 O, each Ca shares faces with 2 to 5 Ca and 2 to 6 Mn, edges with 1 to 3 Ca and 2 to 4 Mn, and corners with 7 to 10 Ca and 0 to 2 Mn. Through its 5 to 6 O, each Mn shares faces with 2 to 7 Ca, edges with 1 to 5 Ca, and corners with 0 to 2 Ca and 5 to 6 Mn (Mn–O–Mn 152 to 163°).", "Another structure of this formula, one from the Materials Project in space group P4/mmm, lies 61 meV per atom above the crystal.", "In rougher runs, whose k-points may differ, another magnetic order lies only 1.0 meV per Mn below the one that is given, and has a gap in r²SCAN+U that is about 0.7 eV narrower.", "Occupations of the d shells' natural orbitals, out of 1 for each spin, with U = 1.7 eV on Mn: Mn1, majority 0.99 × 3, 0.52, 0.45 and minority 0.31, 0.30, 0.15, 0.14, 0.13; Mn2, majority 0.99 × 3, 0.52, 0.46 and minority 0.31, 0.30, 0.15, 0.14 × 2; Mn3, majority 0.99 × 3, 0.92, 0.44 and minority 0.27, 0.17, 0.12, 0.11, 0.10; Mn4, majority 0.99 × 3, 0.92, 0.44 and minority 0.27, 0.16, 0.12, 0.11, 0.10.", "The electrons with a U may settle in several states, and this is the lowest that a search found in this cell.", "The band gap is indirect, from the zone-boundary point k = (0, 0, 0.5) to Γ. At their nearest, the two edges' k-points lie 0.30 Å⁻¹ apart. The least direct gap lies at Γ. Here k is in the reciprocal axes of the conventional cell."]}, "run_times": {"relaxation_and_ground_state": ["The learned potential PET-OMat, first guess at the structure, which DFT may not use (38 atoms): 11 s on 4 vCPUs (AMD EPYC).", "r²SCAN+U single point, 82 runs (spin-polarised): from 15 s (38 atoms, 32 k-points, light settings) to 2.9 min (76 atoms, 48 k-points) on 16 vCPUs, summing to 52 min.", "r²SCAN+U search for the lowest filling of the orbitals, 3 runs (38 atoms, 8 k-points, spin-polarised, light settings): 46 s to 2.3 min each on 4 vCPUs, summing to 4.5 min.", "r²SCAN+U relaxation, 8 runs (spin-polarised): from 38 s (38 atoms, 24 k-points, 6 steps) to 99 s (76 atoms, 15 k-points, 6 steps) on 16 vCPUs (AMD EPYC), summing to 8.6 min.", "r²SCAN+U single point with band energies, 3 runs (38 atoms, 96 k-points, spin-polarised): from 2.2 min (bands at 106 k-points) to 3.0 min (bands at 75 k-points) on 16 vCPUs (AMD EPYC), summing to 7.5 min.", "Together these used 18 vCPU-hours."]}}